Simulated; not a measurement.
{"formula": "K3Pt2O4", "space_group": "Cmcm", "property": "orbital make-up of the electronic states", "method": {"name": "r²SCAN, with Löwdin's projections of the states", "program": "our DFT code", "known_error": "In our tests on 61 crystals, our DFT code and VASP agreed within 0.05 eV on a centre and 1 point on a share nine times in ten, but another choice of orbitals often changes a share by 10 to 60% of itself, and typically moves a centre by 0.1 eV, or by 0.3 for an early metal's d and 0.7 for a metal's p."}, "notes": ["Our DFT code projects the states on free atoms' orbitals, made orthogonal by Löwdin's method, and our own script averages over energy, so counts and shares are approximate.", "A shell's centre is the mean energy of the middle 80% of its filled states, over all its element's atoms, and its marks are the means around their 10% and 90% points. Its count includes its share of the bonds, so a formally empty shell has one too.", "What a shell has below the lowest energy that is counted, as in the 2s bands of N, O and F, is left out, so its count can be short.", "Energies are from the valence-band top, and states are counted down to −12 eV, or −17 for K 3p. A shell may have gaps between its marks, so its centre is a mean and needn't be a level. Weight in a distant band can pull a mark far out, and the centre too.", "The shares of the highest filled and the lowest empty state are means over any states that are degenerate with them. Those within 0.3 eV can differ, since a flatter band nearby can outweigh that state.", "The rest of the states lies in shells that aren't named, such as most elements' outer s, or in no orbital, as between the atoms. Most metals' empty p shells aren't projected on, so their neighbours' counts and shares take in part of that weight.", "These states are calculated without spin–orbit coupling, which would split Pt 5d, and could mix or swap the make-up of the band edges.", "The remaining notes are on the crystal's structure and ground state.", "The ground state's two gaps alone don't show whether spin–orbit coupling has inverted the bands.", "r²SCAN can choose the wrong magnetic order, or give one to a crystal that really has none."], "caution": "The crystal's structure or ground state is in some doubt; see the notes after the results.", "values": {"filled_shells": {"K 3p": {"electrons_per_atom": 6.0, "centre_eV": -13.64, "lower_mark_eV": -13.9, "upper_mark_eV": -13.4}, "Pt 5d": {"electrons_per_atom": 8.2, "centre_eV": -2.91, "lower_mark_eV": -6.2, "upper_mark_eV": -0.5}, "O 2p": {"electrons_per_atom": 5.0, "centre_eV": -3.77, "lower_mark_eV": -6.3, "upper_mark_eV": -0.8}}, "shares_within_0.3_eV_of_the_valence_band_top_percent": {"O 2p": 50, "Pt 5d": 47, "the rest": 3}, "shares_within_0.3_eV_of_the_conduction_band_bottom_percent": {"Pt 5d": 51, "O 2p": 44, "the rest": 5}, "shares_of_the_highest_filled_state_percent": {"O 2p": 53, "Pt 5d": 45, "the rest": 2}, "shares_of_the_lowest_empty_state_percent": {"Pt 5d": 55, "O 2p": 38, "the rest": 6}, "other_spins_edge_below_the_valence_band_top_eV": 0.11, "other_spins_edge_above_the_conduction_band_bottom_eV": 2.65, "top_and_bottom_have_opposite_spins": false}, "structure": {"cell": {"a": 6.06, "b": 9.278, "c": 11.522}, "sites": [["K", "4c", 0, 0.2825, 0.25], ["K", "8f", 0, 0.354, 0.5666], ["Pt", "4a", 0, 0, 0], ["Pt", "4c", 0, 0.9163, 0.25], ["O", "16h", 0.2094, 0.0878, 0.6139]], "relaxed_in": "r²SCAN", "starting_structure": "a measured one from the Crystallography Open Database"}, "ground_state": {"method": "r²SCAN", "program": "our DFT code", "energy_above_hull_meV_per_atom": 0, "magnetic_order": "ferromagnetic", "kind_of_order_is_decided_in_this_method": false}, "notes_on_the_results": {"notes": ["The highest energy at which K 3p holds most of the states is −13.35 eV, and the next band begins 6.20 eV above that.", "The remaining notes are on the crystal's structure and ground state.", "The magnetic order is undecided, since the lowest states are too close to rank with confidence.", "In r²SCAN, a gap as narrow as this crystal's is often half the real one, or less."]}, "run_times": {"this_property": ["Our DFT code, r²SCAN single point with density of states (18 atoms, 147 k-points, 605-point k-mesh for the density of states, spin-polarised): 62 s on 16 vCPUs (AMD EPYC)."]}}